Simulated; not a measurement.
{"formula": "LaFeIrO6", "space_group": "P312", "property": "relaxed structure and formation energy", "method": {"name": "r²SCAN+U (U = 2.5 eV on Fe)", "program": "dft", "known_error": "On oxides and halides with a U in our tests, it missed measured formation enthalpies by 0.03 eV per atom and volumes by 1% on average. Its competing phases and elements may have used any of our builds. Put on one zero, their energies agreed within 0.13 meV per atom in nine of ten, but about one magnetic run in fifty ended in another state."}, "notes": ["A learned potential took the relaxation's first steps, and DFT finished it. No distortion of lower symmetry was looked for, except any that an order of spins or orbitals brings, so the crystal may be unstable against one.", "The values with spin–orbit coupling rest on a further run, with no atom moved and the spins started along c. All the others leave it out.", "The hull is built from a list of measured and predicted phases of these elements, in the same method. Most of those were relaxed by a learned potential and then loosely by DFT, which in a few left the potential's cell as it was.", "The energies of the metals with a U, and of O₂, F₂ and Cl₂, each have a shift that is fitted to measured formation enthalpies.", "The formation energy is relative to double hcp La, Fe's fitted energy, fcc Ir and O₂'s fitted energy.", "Our list of phases has no other structure of this formula, so none was compared.", "Its gap is called direct or indirect in the zone of the magnetic cell, which is twice as large as the crystal's primitive cell and folds its bands.", "The magnetic orders were compared without spin–orbit coupling, which is strong on Ir, and can change which is lowest.", "r²SCAN+U can choose the wrong magnetic order, or give one to a crystal that really has none."], "caution": "Some of these results are doubtful; see the notes after them.", "values": {"formation_energy_eV_per_atom": -1.931, "energy_above_hull_meV_per_atom": 10, "band_gap_eV": 0.62, "gap_is_direct": false, "least_direct_gap_eV": 0.7, "density_g_per_cm3": 6.66, "volume_Å3_per_atom": 13.38, "magnetic_order": "antiferromagnetic", "kind_of_order_is_decided_in_this_method": true, "net_moment_μB_per_formula_unit": 0.0, "formation_energy_with_spin_orbit_eV_per_atom": -1.941, "band_gap_with_spin_orbit_eV": 0.55, "dimensions_of_bonding": 3, "is_polar": false, "nearest_neighbours_Å": {"Ir–O": 1.93, "Fe–O": 2.01, "La–O": 2.44}, "neighbours": {"La": "6 O at 2.44 Å [LaO₆ octahedron, angles 86 to 95°]", "Fe": "6 O at 2.01 Å [FeO₆ octahedron, angles 78 to 95°]", "Ir": "6 O at 1.93 Å [IrO₆ octahedron, angles 82 to 95°]", "O": "1 Ir at 1.93 Å, 1 Fe at 2.01 Å (Ir–O–Fe 100°) and 1 La at 2.44 Å"}, "shortest_distances_of_other_pairs_Å": {"Fe–Ir": 3.0, "La–Fe": 3.95, "La–Ir": 3.95}, "lowest_mixture_of_other_formulas": [{"formula": "FeIr2O6", "space_group": "P4_2/mnm", "share_of_atoms": 0.4, "formation_energy_eV_per_atom": -1.194, "structure_is_from": "our own calculations"}, {"formula": "LaFeO3", "space_group": "Pnma", "share_of_atoms": 0.333, "formation_energy_eV_per_atom": -2.848, "structure_is_from": "the Materials Project"}, {"formula": "La2IrO6", "space_group": "P2_1/c", "share_of_atoms": 0.2, "formation_energy_eV_per_atom": -2.573, "structure_is_from": "Alexandria"}, {"formula": "O2", "share_of_atoms": 0.067}], "energy_above_that_mixture_meV_per_atom": 10}, "structure": {"cell": {"a": 5.201, "c": 5.139}, "sites": [["La", "1a", 0, 0, 0], ["Fe", "1d", "1/3", "2/3", 0.5], ["Ir", "1f", "2/3", "1/3", 0.5], ["O", "6l", -0.0116, 0.3651, 0.7093]], "relaxed_in": "r²SCAN+U (U = 2.5 eV on Fe)", "before_relaxation": {"source": "a guess, made by putting other elements into another crystal's structure, and relaxing or resizing it with learned potentials", "space_group": "P312", "cell": {"a": 5.118, "c": 5.084}, "sites": [["La", "1a", 0, 0, 0], ["Fe", "1d", "1/3", "2/3", 0.5], ["Ir", "1f", "2/3", "1/3", 0.5], ["O", "6l", 0.007, 0.3764, 0.7065]]}}, "notes_on_the_results": {"notes": ["Through its 6 O, La shares corners with 6 Fe and 6 Ir. Through its 6 O, Fe shares edges with 3 Ir, and corners with 6 La. Through its 6 O, Ir shares edges with 3 Fe, and corners with 6 La.", "The relaxed crystal is itself among the listed phases, one built by analogy with a form of LaCoIrO₆.", "Occupations of the d shells' natural orbitals, out of 1 for each spin, with U = 2.5 eV on Fe: Fe, majority 1.00, 0.99 × 2, 0.98 × 2 and minority 0.27 × 2, 0.10 × 2, 0.08.", "The crystal has moments on Ir, which has no U, and in our tests on such compounds the gap in r²SCAN+U was typically a third of HSE06's."]}, "run_times": {"relaxation_and_ground_state": ["The learned potential PET-OMat, first guess at the structure, which DFT may not use (9 atoms): 10 s on 4 vCPUs (AMD EPYC).", "r²SCAN+U single point, 14 runs: from 9 s (9 atoms, 5×5×5 k-mesh, light settings) to 33 s (9 atoms, 8×8×8 k-mesh, spin-polarised) on 4 vCPUs (AMD EPYC), summing to 3.9 min.", "r²SCAN+U single point, 11 runs (spin-polarised): from 10 s (18 atoms, 96 k-points, light settings) to 22 s (36 atoms, 48 k-points, light settings) on 16 vCPUs (AMD EPYC), summing to 3.0 min.", "r²SCAN+U search for the lowest filling of the orbitals (9 atoms, 3×3×3 k-mesh, spin-polarised, light settings): 18 s on 4 vCPUs (AMD EPYC).", "r²SCAN+U relaxation, 3 runs (spin-polarised): from 14 s (9 atoms, 6×6×6 k-mesh, 6 steps) to 15 s (18 atoms, 108 k-points, 6 steps) on 16 vCPUs (AMD EPYC), summing to 44 s.", "r²SCAN+U single point with band energies, 3 runs (18 atoms, 196 k-points, spin-polarised): from 16 s (bands at 21 k-points) to 36 s (bands at 73 k-points) on 16 vCPUs (AMD EPYC), summing to 71 s.", "r²SCAN+U single point with band energies (18 atoms, 75 k-points, bands at 12 k-points, spin-polarised): 25 s on 4 vCPUs (AMD EPYC).", "r²SCAN+U+SOC single point with band energies (18 atoms, 75 k-points, bands at 12 k-points): 75 s on 16 vCPUs (AMD EPYC).", "Together these used 2.0 vCPU-hours."]}}